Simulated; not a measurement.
{"material": "amorphous C₆₇H₃₃ at 2.518 g/cm³", "nominal_atomic_percent": {"C": 67.0, "H": 33.0}, "how_its_cells_were_made": "Learned potentials (NEPs) cooled 6 melts of about 129 atoms (starting temperature 4000 K) at 8.8 to 35 K/ps, at the stated density. Of several coolings of each, the amorphous one of lowest energy was annealed by the learned potential PET-MAD. The amorphous ones were 6 from NEP89. VASP, in r²SCAN+rVV10 without spin, then relaxed each glass's atoms at 0 K. Springs hindered gas molecules from forming while it was hot. The density is an input. So fast a quench leaves far more dangling bonds than a real film has, and the composition may really crystallise or unmix.", "cell": "Number 4 of 6. One cell's values scatter about the glass's.", "atoms_in_the_cell": {"C": 86, "H": 42}, "structure": {"method": "A learned potential's quench, last relaxed in r²SCAN+rVV10 by our DFT code.", "cubic_cell_side_angstrom": 8.917, "positions_angstrom": {"C": [[5.97, 2.82, 3.22], [0.57, 5.43, 2.6], [3.13, 8.65, 0.54], [3.07, 0.39, 5.1], [3.74, 6.28, 8.32], [0.92, 0.6, 8.01], [7.97, 6.56, 5.02], [6.76, 5.24, 1.31], [6.9, 1.67, 8.24], [4.9, 5.56, 8.64], [0.7, 6.84, 3.03], [1.83, 0.16, 2.98], [4.62, 4.7, 2.17], [1.4, 6.04, 5.24], [3.66, 1.78, 5.12], [3.38, 1.32, 7.67], [0.59, 0.78, 2.44], [5.8, 3.74, 5.59], [6.86, 7.11, 4.18], [5.3, 1.08, 1.46], [0.53, 2.31, 2.74], [1.76, 3.83, 6.24], [3.86, 8.71, 8.11], [8.73, 5.31, 7.07], [1.87, 1.48, 7.28], [8.59, 6.6, 0.35], [5.32, 6.21, 5.61], [7.32, 3.76, 5.55], [8.27, 2.28, 8.62], [7.69, 0.43, 4.97], [8.17, 2.78, 2.13], [7.3, 2.97, 3.24], [8.74, 5.29, 8.61], [5.4, 8.58, 8.4], [5.43, 6.3, 4.1], [5.28, 2.71, 6.62], [1.34, 2.93, 7.36], [5.34, 2.54, 1.93], [1.6, 4.61, 2.47], [3.68, 7.4, 7.29], [8.72, 0.5, 1.29], [2.67, 7.42, 1.24], [0.33, 1.34, 0.22], [3.05, 6.92, 3.63], [0.4, 8.36, 7.65], [2.92, 2.61, 2.81], [2.81, 6.32, 0.5], [3.74, 0.91, 1.19], [6.9, 7.67, 1.48], [1.56, 3.19, 4.9], [6.49, 8.51, 4.69], [4.01, 3.33, 1.91], [1.22, 5.25, 6.48], [5.28, 5.24, 1.09], [6.79, 4.13, 7.9], [7.56, 8.68, 0.7], [5.14, 4.93, 6.31], [8.18, 7.77, 8.41], [5.59, 8.57, 5.88], [0.43, 2.9, 4.22], [0.36, 6.51, 4.49], [8.76, 2.82, 7.31], [3.51, 1.92, 0.12], [3.56, 3.18, 0.49], [6.26, 0.67, 0.26], [7.89, 6.41, 6.44], [1.65, 3.16, 2.24], [4.87, 7.37, 6.36], [2.05, 7.55, 2.67], [7.4, 6.51, 1.2], [4.12, 2.05, 6.53], [2.89, 2.87, 4.33], [2.68, 6.21, 4.72], [7.22, 7.25, 7.35], [8.02, 3.18, 0.83], [5.41, 3.78, 4.19], [6.02, 2.83, 7.88], [7.99, 3.3, 4.46], [4.46, 7.16, 3.33], [7.5, 4.42, 0.27], [3.07, 1.12, 2.54], [5.18, 4.92, 3.5], [5.77, 5.13, 7.63], [7.92, 4.02, 6.87], [1.74, 0.24, 4.48], [6.03, 8.0, 7.18]], "H": [[3.48, 4.0, 8.72], [7.29, 7.27, 3.22], [3.46, 5.74, 5.27], [3.75, 8.64, 4.63], [1.09, 1.04, 4.76], [4.59, 1.72, 4.56], [8.32, 0.0, 5.74], [5.99, 7.83, 2.01], [5.99, 0.14, 3.89], [2.13, 0.12, 0.32], [1.27, 8.27, 4.86], [2.72, 7.37, 6.79], [5.36, 7.73, 0.17], [0.75, 4.82, 0.02], [5.28, 2.92, 8.64], [7.13, 1.08, 7.35], [1.65, 3.41, 8.29], [2.4, 5.38, 0.82], [1.17, 1.9, 0.58], [7.35, 1.4, 5.28], [5.18, 0.62, 6.03], [1.7, 3.08, 1.16], [4.1, 4.68, 6.49], [8.58, 2.04, 6.58], [3.84, 0.79, 3.22], [6.92, 4.79, 2.29], [0.76, 7.82, 6.79], [4.67, 8.21, 3.4], [1.91, 5.64, 7.25], [8.27, 0.54, 4.05], [8.5, 5.03, 2.67], [0.57, 6.9, 0.86], [2.83, 3.94, 6.32], [5.58, 0.48, 2.31], [1.73, 1.24, 6.25], [2.58, 5.04, 2.55], [5.94, 3.05, 1.21], [6.36, 6.19, 5.85], [4.58, 6.94, 2.27], [3.43, 3.79, 4.5], [3.02, 0.01, 6.09], [8.84, 7.46, 2.62]]}}, "density": {"method": "It's an input.", "g_per_cm3": 2.52}, "pressure": {"method": "The static pressure at that density, in r²SCAN+rVV10 by our DFT code.", "known_error": "It was within 1.5 GPa of VASP's in 19 films. It depends on the quench, and isn't a prediction of a deposited film's stress.", "caution": "Some of these results are doubtful; see the notes after them.", "gpa": 20.3, "notes_on_the_results": {"caution": ["At this density the quenched network is strongly compressed, so the values below aren't those of a film that is free of stress."]}}, "thermal_conductivity": {"method": "Calculated by the harmonic theory of Allen and Feldman, in r²SCAN+rVV10 without spin, by our plane-wave PAW DFT code. That relaxed the cell's atoms again at its volume, to 0.003 eV/Å, and found its force constants by perturbation theory, at 500 eV and the k-point (¼, ¼, ¼). They were interpolated to 4×4×4 wavevectors. The long-ranged forces of the Born charges are left out in this cell, where the filled and empty levels at that k-point, which may be a defect's, lie within 0.5 eV, and the levels there are smeared by 0.05 eV. A mode's diffusivity sums its couplings to the others by the heat flux, and we gave that sum's delta function a Gaussian's standard deviation of 2.8 meV, which is four spacings of the lower half of the modes. The modes have Bose–Einstein statistics, and the structure is frozen at every temperature. Anharmonicity, the long free paths of sound waves, any electrons' heat and a film's interfaces are left out.", "known_error": "It failed its check, and can read far too low. For 17 films of silicon nitride, silicon and carbon at room temperature, it gave a median 0.7 of the measured value, and 0.4 to 1.0 for eight in ten. It told them apart no better than one constant does. Hydrogenated silicon came out at a third of the measured value, and a bulk diamond-like carbon at under a tenth. Three carbon films read 0.8 to 1.5 at room temperature, and 0.4 to 0.9 at 100 K.", "cautions": ["Some of these results are doubtful; see the notes after them."], "at_300_k_w_per_m_k": 1.52, "along_x_y_and_z_at_300_k_w_per_m_k": [1.47, 1.38, 1.72], "by_temperature_w_per_m_k": {"100 K": 0.395, "150 K": 0.712, "200 K": 1.02, "250 K": 1.29, "300 K": 1.52, "400 K": 1.88, "500 K": 2.12, "600 K": 2.29}, "notes_on_the_results": {"cautions": ["In this cell, halving or doubling the Gaussian changes the value at 300 K by 10%.", "In this cell, halving or doubling the Gaussian changes the value at 100 K by 34%."]}}, "run_times": ["r²SCAN+rVV10 relaxation, perturbation theory and Allen–Feldman sums in our DFT code (128 atoms): 393 s on 16 vCPUs (AMD EPYC)."]}